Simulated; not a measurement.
{"material": "amorphous W₆₅Si₃₅", "family": "amorphous metals", "design": {"base": "W", "second": "Si", "second_percent": 35, "third": null, "third_percent": 0, "fourth": null, "fourth_percent": 0}, "nominal_atomic_percent": {"Si": 35.0, "W": 65.0}, "method": "One cell of this glass, which learned potentials quenched from the melt and DFT then relaxed. One cell's values scatter about the glass's. So fast a quench leaves more disorder than a real glass has, and the composition may really crystallise or unmix. VASP then calculated the cells in r²SCAN at one k-point, without spin. A cell counts as relaxed if no force is over 0.15 eV/Å. For the moduli, our DFT code relaxed the atoms of this cell further, to a tolerance of 0.01 eV/Å, in r²SCAN at one k-point, at VASP's volume and with spin treated as in VASP. No atom moved by more than 0.08 Å. Our DFT code then relaxed the atoms again under each of six strains, at ±1%. A cell gives no moduli if an atom then moves by over 0.15 Å. One k-point is coarse for a metal, so a finer mesh could move the moduli either way. The moduli are Voigt's averages, an upper bound. Neighbours are counted within the mean of their solid-angle shells, and their means are over the atoms. The mean bond length averages each kind of bond's median. The formation energy is from the elements' crystals and molecules, whose runs had their own cutoff and k-meshes, with no correction.", "check_against_measurements": {"summary": "Against measurements on amorphous metals, this method's mean error, and its root-mean-square error in a change, were: density 3% high and 9% (31 cases); Young's modulus 9% low and 17% (58 cases, and 2 with no value). Over amorphous materials of all sorts, they were 1% high and 2% for 50 bond lengths, and 1% high and 13% for 53 coordination numbers. No formation energy or thermal conductivity was compared. Magnetisations were compared almost only for alloys rich in Fe, Co and Ni. The spins start parallel, so a dilute alloy can keep a moment here and really be no ferromagnet, as Co₄₅Y₅₅ did, with 0.12 T. Moduli for which DFT relaxed the atoms under strain, as here, weren't compared with measurements. In those that were, a learned potential proposed how the atoms shift, which relaxes them less fully, and so gives stiffer values. So this record's method is probably further below measured moduli, on average, than that comparison shows.", "properties": {"density": {"bar": "missed, with an error in a change of 9%, against a bar of 5.5% and 80% for predicting no change", "least_change_taken_as_resolved": "10%"}, "Young's modulus": {"bar": "unchecked", "least_change_taken_as_resolved": "22%"}}}, "atoms_in_the_cell": {"Si": 35, "W": 65}, "density_g_per_cm3": 14.289, "youngs_modulus_gpa": 197.95, "mean_coordination": 12.12, "mean_bond_length_angstrom": 2.767, "formation_energy_ev_per_atom": 0.135, "bulk_modulus_gpa": 242.444, "shear_modulus_gpa": 72.566, "failures": [], "structure_from_the_learned_potential": {"cubic_cell_side_angstrom": 11.438, "positions_angstrom": {"Si": [[8.063, 1.073, 5.508], [1.604, 0.369, 7.896], [8.797, 6.066, 1.886], [2.944, 8.558, 6.326], [8.057, 6.168, 5.794], [7.442, 0.081, 1.642], [4.352, 11.317, 4.21], [1.486, 1.478, 10.196], [5.588, 4.808, 4.905], [2.094, 5.957, 4.111], [7.099, 6.674, 3.588], [3.597, 2.638, 0.48], [1.807, 7.744, 8.888], [3.72, 10.434, 7.871], [11.059, 6.015, 5.304], [4.515, 9.603, 10.586], [4.296, 3.75, 2.811], [4.257, 5.393, 7.42], [7.491, 4.443, 7.993], [10.846, 7.695, 9.394], [10.631, 1.913, 2.9], [0.102, 0.021, 1.732], [10.361, 5.623, 11.07], [1.35, 1.909, 5.88], [11.427, 9.511, 10.982], [0.722, 4.167, 6.356], [6.944, 7.667, 10.108], [0.44, 10.579, 4.053], [2.277, 7.256, 2.077], [6.332, 0.871, 7.954], [10.129, 9.479, 5.436], [2.883, 1.874, 3.834], [5.634, 8.601, 3.541], [4.247, 3.59, 9.677], [2.495, 9.314, 0.855]], "W": [[5.453, 3.152, 7.274], [3.154, 8.867, 3.739], [7.092, 9.68, 11.375], [1.276, 2.238, 1.42], [8.373, 10.535, 7.11], [5.55, 2.242, 4.575], [5.132, 4.543, 0.441], [5.088, 10.15, 1.688], [5.851, 0.548, 10.927], [2.389, 3.295, 8.061], [4.469, 6.215, 2.954], [5.754, 5.658, 9.442], [1.034, 7.163, 11.265], [9.466, 7.845, 0.298], [3.181, 4.014, 5.337], [9.861, 3.741, 1.35], [8.146, 2.061, 3.184], [6.955, 7.847, 7.554], [0.866, 3.663, 3.692], [2.884, 5.615, 9.744], [2.234, 10.842, 5.62], [3.795, 1.289, 6.429], [5.008, 7.171, 5.548], [6.37, 7.06, 1.124], [0.238, 9.383, 7.483], [3.963, 1.152, 9.187], [8.266, 0.514, 9.893], [2.471, 4.904, 1.178], [2.478, 11.183, 2.58], [0.08, 5.926, 2.183], [7.783, 5.119, 11.258], [7.666, 3.602, 5.535], [3.239, 0.253, 0.174], [7.635, 2.427, 0.579], [9.472, 11.07, 3.577], [9.804, 7.55, 3.709], [5.309, 1.475, 2.092], [0.841, 8.124, 4.926], [9.558, 10.633, 0.586], [8.792, 6.3, 9.057], [3.962, 7.273, 0.081], [0.759, 3.974, 10.814], [10.838, 0.275, 6.389], [5.328, 9.736, 6.031], [6.91, 4.348, 2.58], [7.921, 8.978, 2.362], [10.805, 11.351, 9.188], [10.535, 1.636, 11.223], [6.739, 11.021, 4.006], [9.743, 4.611, 7.001], [6.227, 10.022, 8.808], [9.402, 3.56, 9.785], [11.328, 2.476, 8.212], [2.115, 10.077, 9.771], [2.036, 6.307, 6.823], [8.647, 1.987, 7.715], [0.229, 5.438, 8.675], [8.93, 9.238, 9.344], [0.195, 8.916, 2.135], [4.305, 7.902, 8.472], [7.724, 8.634, 5.099], [6.607, 2.852, 9.71], [9.456, 4.716, 3.881], [10.343, 2.546, 5.308], [9.797, 7.585, 6.981]]}}, "structure_relaxed_by_dft": {"cubic_cell_side_angstrom": 11.455, "positions_angstrom": {"Si": [[8.167, 1.019, 5.491], [1.573, 0.42, 7.867], [8.96, 6.039, 1.865], [2.884, 8.604, 6.446], [7.579, 6.101, 6.174], [7.419, 0.056, 1.687], [4.4, 11.367, 4.235], [1.488, 1.525, 10.15], [5.653, 4.883, 4.847], [2.067, 6.097, 4.07], [7.539, 6.589, 3.707], [3.674, 2.685, 0.608], [1.763, 7.774, 8.859], [3.732, 10.492, 7.864], [11.033, 6.062, 5.28], [4.473, 9.726, 10.596], [4.362, 3.813, 2.787], [3.994, 5.201, 7.503], [7.549, 4.267, 8.046], [10.787, 7.7, 9.385], [10.668, 1.978, 2.878], [0.121, 0.052, 1.732], [10.363, 5.636, 11.025], [1.393, 1.96, 5.783], [11.425, 9.536, 10.957], [0.69, 4.188, 6.369], [6.88, 7.529, 10.25], [0.449, 10.551, 4.016], [2.366, 7.357, 1.946], [6.415, 0.92, 7.993], [10.048, 9.489, 5.396], [2.903, 1.916, 3.729], [5.71, 8.465, 3.621], [4.231, 3.555, 9.726], [2.497, 9.382, 0.682]], "W": [[5.411, 3.124, 7.32], [3.236, 8.684, 3.895], [7.071, 9.629, 11.432], [1.285, 2.264, 1.366], [8.448, 10.529, 7.168], [5.533, 2.329, 4.589], [5.164, 4.622, 0.368], [5.056, 10.102, 1.732], [5.849, 0.575, 11.047], [2.378, 3.233, 8.084], [4.457, 6.293, 2.996], [5.733, 5.666, 9.143], [1.055, 7.197, 11.202], [9.527, 7.862, 0.312], [3.18, 4.079, 5.245], [9.905, 3.755, 1.268], [8.166, 2.08, 3.193], [6.92, 7.967, 7.662], [0.962, 3.7, 3.649], [2.893, 5.658, 9.789], [2.217, 10.841, 5.591], [3.762, 1.278, 6.428], [4.97, 7.019, 5.958], [6.48, 7.063, 1.312], [0.096, 9.377, 7.512], [3.984, 1.101, 9.228], [8.267, 0.501, 9.974], [2.529, 4.994, 1.169], [2.537, 11.142, 2.597], [0.174, 5.999, 2.059], [7.74, 5.189, 11.281], [7.699, 3.576, 5.549], [3.198, 0.333, 0.2], [7.7, 2.414, 0.604], [9.566, 11.133, 3.503], [9.955, 7.651, 3.588], [5.371, 1.521, 2.124], [0.815, 8.195, 5.022], [9.576, 10.641, 0.596], [8.748, 6.294, 9.033], [4.144, 7.318, 0.033], [0.774, 3.993, 10.807], [10.91, 0.24, 6.286], [5.238, 9.681, 6.007], [6.936, 4.431, 2.584], [7.93, 9.035, 2.457], [10.776, 11.383, 9.17], [10.575, 1.624, 11.243], [6.798, 11.012, 4.072], [9.694, 4.657, 6.911], [6.167, 10.149, 8.862], [9.372, 3.532, 9.769], [11.285, 2.462, 8.223], [2.053, 10.153, 9.691], [1.913, 6.36, 6.794], [8.739, 1.905, 7.697], [0.165, 5.425, 8.696], [8.834, 9.218, 9.388], [0.332, 8.941, 2.081], [4.258, 7.976, 8.53], [7.686, 8.545, 5.216], [6.6, 2.832, 9.792], [9.665, 4.592, 3.794], [10.395, 2.503, 5.284], [9.719, 7.537, 6.962]]}}, "run_times": ["tight r²SCAN relaxation in our DFT code, 5 runs (100 atoms): 29 to 67 s each on 16 vCPUs (AMD EPYC, Intel Xeon).", "r²SCAN relaxations in our DFT code at a strain of each sign, 27 runs (100 atoms): 33 to 111 s each on 16 vCPUs (AMD EPYC, Intel Xeon)."]}